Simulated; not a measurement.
{"formula": "Ba2MgAg3Bi4", "space_group": "P-4m2", "property": "relaxed structure and formation energy", "method": {"name": "r²SCAN+rVV10", "program": "dft"}, "notes": ["A learned potential took the relaxation's first steps, and DFT finished it. No distortion of lower symmetry was looked for, except any that an order of spins or orbitals brings, so the crystal may be unstable against one.", "The values with spin–orbit coupling rest on a further run, with no atom moved. All the others leave it out. In our tests on four compounds of Pb, formation energies lay 0.12 eV per atom below measured enthalpies on average without the coupling, and 0.03 below with it.", "The hull is built from a list of measured and predicted phases of these elements, in the same method. Most of those were relaxed by a learned potential and then loosely by DFT, which in a few left the potential's cell as it was.", "In our tests the cohesive energies of 22 transition metals missed by 0.4 eV per atom on average, and a compound carries its elements' errors in proportion.", "Without spin–orbit coupling, which lowers free atoms of Tl, Pb, Bi and Po, the cohesive energy is too high.", "The states at the Fermi level are averaged over about 0.1 eV.", "A label such as Ag1 counts that element's sites, in the structure's order.", "The formation energy is relative to bcc Ba, hcp Mg, fcc Ag and rhombohedral Bi.", "Our list of phases has no other structure of this formula, so none was compared."], "structure": {"cell": {"a": 4.925, "c": 12.104}, "sites": [["Ba", "2g", 0, 0.5, 0.2562], ["Mg", "1a", 0, 0, 0], ["Ag", "1b", 0.5, 0.5, 0], ["Ag", "2g", 0, 0.5, 0.6326], ["Bi", "1c", 0.5, 0.5, 0.5], ["Bi", "1d", 0, 0, 0.5], ["Bi", "2g", 0, 0.5, 0.8641]], "relaxed_in": "r²SCAN+rVV10", "before_relaxation": {"source": "a calculated one from the Alexandria database", "space_group": "P-4m2", "cell": {"a": 4.988, "c": 12.354}, "sites": [["Ba", "2g", 0, 0.5, 0.2549], ["Mg", "1a", 0, 0, 0], ["Ag", "1b", 0.5, 0.5, 0], ["Ag", "2g", 0, 0.5, 0.6335], ["Bi", "1c", 0.5, 0.5, 0.5], ["Bi", "1d", 0, 0, 0.5], ["Bi", "2g", 0, 0.5, 0.864]]}}, "values": {"formation_energy_eV_per_atom": -0.55, "energy_above_hull_meV_per_atom": 23, "cohesive_energy_eV_per_atom": 3.15, "band_gap_eV": 0.0, "states_at_fermi_level_per_eV_per_atom": 0.11, "unenhanced_sommerfeld_coefficient_mJ_per_K2_per_mol_of_atoms": 0.27, "density_g_per_cm3": 8.25, "volume_Å3_per_atom": 29.36, "magnetic_order": "none", "formation_energy_with_spin_orbit_eV_per_atom": -0.526, "band_gap_with_spin_orbit_eV": 0.0, "states_at_fermi_level_with_spin_orbit_per_eV_per_atom": 0.13, "dimensions_of_bonding": 3, "is_polar": false, "nearest_neighbours_Å": {"Ag–Bi": 2.8, "Mg–Bi": 2.96, "Ba–Ag": 3.73}, "neighbours": {"Ba": "6 Ag (4 at 3.73 and 2 at 3.96 Å), 8 Bi (4 at 3.77 and 4 at 3.84 Å) and 2 Mg at 3.96 Å", "Mg": "4 Bi at 2.96 Å, 4 Ag at 3.48 Å and 4 Ba at 3.96 Å", "Ag1": "4 Bi at 2.96 Å, 4 Mg at 3.48 Å and 4 Ba at 3.96 Å", "Ag2": "5 Bi (1 at 2.80 and 4 at 2.94 Å) and 4 Ba at 3.73 Å", "Bi1 and Bi2": "4 Ag at 2.94 Å, 4 Bi at 3.48 Å and 4 Ba at 3.84 Å [distorted cuboctahedron]", "Bi3": "3 Ag (1 at 2.80 and 2 at 2.96 Å), 2 Mg at 2.96 Å and 4 Ba at 3.77 Å"}, "lowest_mixture_of_other_formulas": [{"formula": "BaMgBi2", "space_group": "Imm2", "share_of_atoms": 0.4, "formation_energy_eV_per_atom": -0.819, "structure_is_from": "our own calculations"}, {"formula": "BaBi2", "space_group": "P2_1/m", "share_of_atoms": 0.3, "formation_energy_eV_per_atom": -0.817, "structure_is_by_analogy": true}, {"formula": "Ag", "share_of_atoms": 0.3}], "energy_above_that_mixture_meV_per_atom": 23}, "notes_on_the_results": {"notes": ["The relaxed crystal is itself among the listed phases, one from Alexandria.", "No lower state came from starting with parallel spins."], "on_the_method": {"known_error": "On compounds with a large volume per atom in our tests, it missed measured formation enthalpies by 0.06 eV per atom and volumes by 1.7% on average. Its competing phases and elements may have used any of our builds. Put on one zero, their energies agreed within 0.13 meV per atom in nine of ten, but about one magnetic run in fifty ended in another state."}}, "run_times": {"relaxation_and_ground_state": ["The learned potential PET-MAD, first guess at the structure, which DFT may not use (10 atoms): 15 s on 4 vCPUs (AMD EPYC).", "r²SCAN+rVV10 single point, 5 runs (10 atoms): from 12 s (100 k-points, light settings) to 28 s (294 k-points) on 4 vCPUs (AMD EPYC), summing to 95 s.", "r²SCAN+rVV10 relaxation (10 atoms, 128 k-points, 5 steps): 13 s on 16 vCPUs (AMD EPYC).", "r²SCAN+rVV10 single point with band energies (10 atoms, 144 k-points, bands at 102 k-points): 20 s on 16 vCPUs (AMD EPYC).", "r²SCAN+rVV10 single point with density of states (10 atoms, 72 k-points, 576-point k-mesh for the density of states): 14 s on 16 vCPUs (AMD EPYC).", "r²SCAN+rVV10+SOC single point with density of states (10 atoms, 72 k-points, 576-point k-mesh for the density of states): 38 s on 16 vCPUs (AMD EPYC).", "Together these used 30 vCPU-minutes."]}}